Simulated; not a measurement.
{"series": "Single impacts of Ar on Ge(100)-(2×1), with one Cl on each dimer atom, along the normal, aimed at a point 0.1 Å from the highest atom, which is Cl", "what_changes": "the impact's energy", "about": "These values are gathered from the members' own records, and the series may have further members that aren't given here. A pair of members is compared in the methods that have both. The methods disagree on it if two put it in opposite orders, each by more than any stated margin, and it's otherwise too close to tell if one is within that margin. Signs are counted likewise. A percentage is null where the mean size is within the margin. Agreement between methods doesn't show that they're right.", "quantities": [{"quantity": "the share of its energy that the projectile takes away, in %", "methods_and_checks": ["Each value is from one trajectory of a neutral atom into a slab at rest, by Born–Oppenheimer dynamics in VASP in the functional that is named. It hasn't been checked against measurements. The periodic cells are small, which can change what leaves and the damage. Such cells were tested against much larger ones with Ar, on a learned potential. Where either cell lost an atom off its top, both lost as many in about 70%. The counts of broken bonds differed by 28% of their mean. Bonds are judged by distance."], "members": [{"member": "25 eV", "note": "In r²SCAN: The Ar is reflected, and keeps 0.87 eV (3.5% of its energy). Nothing else leaves within 499 fs. Once relaxed, atoms of the slab that have moved by over 1 Å: 3 Ge and 4 Cl (the deepest began 1.3 Å beneath the host's top). The furthest move is 3.47 Å. Bonds between its remaining atoms that are broken: 5 Ge–Ge and 1 Ge–Cl. New ones: 3 Ge–Ge and 2 Ge–Cl (2.15 to 2.72 Å). Its own record lists a doubt.", "r²SCAN": 3.5}, {"member": "50 eV", "note": "In r²SCAN: The Ar is reflected, and keeps 0.74 eV (1.5% of its energy). Knocked off the top: GeCl₂. Once relaxed, atoms of the slab that have moved by over 1 Å: 8 Ge and 6 Cl (the deepest began 5.5 Å beneath the host's top). The furthest move is 6.34 Å. Bonds between its remaining atoms that are broken: 11 Ge–Ge and 1 Ge–Cl. New ones: 20 Ge–Ge and 2 Ge–Cl (2.19 to 3.00 Å). Its own record lists a doubt.", "r²SCAN": 1.5, "PBEsol": 1.4, "RPBE": 1.9}]}, {"quantity": "the projectile's greatest depth beneath the host's highest atom, in Å", "methods_and_checks": ["Each value is from one trajectory of a neutral atom into a slab at rest, by Born–Oppenheimer dynamics in VASP in the functional that is named. It hasn't been checked against measurements."], "members": [{"member": "25 eV", "note": "Its own record lists a doubt.", "r²SCAN": -3.17}, {"member": "50 eV", "note": "Its own record lists a doubt.", "r²SCAN": -2.93, "PBEsol": -2.93, "RPBE": -2.91}]}, {"quantity": "the greatest kinetic energy of any of the slab's atoms, in eV", "methods_and_checks": ["Each value is from one trajectory of a neutral atom into a slab at rest, by Born–Oppenheimer dynamics in VASP in the functional that is named. It hasn't been checked against measurements."], "members": [{"member": "25 eV", "note": "Its own record lists a doubt.", "r²SCAN": 11.92}, {"member": "50 eV", "note": "Its own record lists a doubt.", "r²SCAN": 29.1, "PBEsol": 30.05, "RPBE": 32.3}]}, {"quantity": "the potential energy at the step with the greatest force on the projectile, in eV", "methods_and_checks": ["Single points in VASP on structures from one r²SCAN trajectory for each member, counted from the slab at rest and the projectile far away. All the methods share those structures, and what an impact leaves is partly chance, so their agreement doesn't make a jump between members a trend. No such energy has been checked against a measurement."], "members": [{"member": "25 eV", "note": "Its own record lists a doubt.", "r²SCAN": 14.15, "r²SCAN+rVV10": 14.04, "PBEsol": 13.34, "RPBE": 14.28}, {"member": "50 eV", "note": "Its own record lists a doubt.", "r²SCAN": 26.67, "r²SCAN+rVV10": 26.55, "PBEsol": 25.61, "RPBE": 26.76}], "agreement": {"margin": 0.2, "all methods": {"on_each_member's_sign": {"agree": 2, "disagree": 0}, "on_each_pair's_order": {"agree": 1, "disagree": 0}}, "r²SCAN+rVV10 against r²SCAN": {"on_each_member's_sign": {"agree": 2, "disagree": 0}, "on_each_pair's_order": {"agree": 1, "disagree": 0}, "mean_difference": -0.115, "mean_absolute_difference_as_percent_of_the_mean_size": 0.6, "mean_absolute_difference_in_changes_between_members_as_percent_of_their_mean_size": 0.1}, "PBEsol against r²SCAN": {"on_each_member's_sign": {"agree": 2, "disagree": 0}, "on_each_pair's_order": {"agree": 1, "disagree": 0}, "mean_difference": -0.935, "mean_absolute_difference_as_percent_of_the_mean_size": 4.6, "mean_absolute_difference_in_changes_between_members_as_percent_of_their_mean_size": 2.0}, "RPBE against r²SCAN": {"on_each_member's_sign": {"agree": 2, "disagree": 0}, "on_each_pair's_order": {"agree": 1, "disagree": 0}, "mean_difference": 0.11, "mean_absolute_difference_as_percent_of_the_mean_size": 0.5, "mean_absolute_difference_in_changes_between_members_as_percent_of_their_mean_size": 0.3}}}, {"quantity": "the lasting energy of the relaxed slab and of all that left it, in eV", "methods_and_checks": ["Single points in VASP on structures from one r²SCAN trajectory for each member, counted from the slab at rest and the projectile far away. All the methods share those structures, and what an impact leaves is partly chance, so their agreement doesn't make a jump between members a trend. No such energy has been checked against a measurement. The periodic cells are small, which can change what leaves and the damage. Such cells were tested against much larger ones with Ar, on a learned potential. Where either cell lost an atom off its top, both lost as many in about 70%. The counts of broken bonds differed by 28% of their mean. Bonds are judged by distance."], "members": [{"member": "25 eV", "note": "One k-point couples the damage to its periodic images, so each method's value includes +0.62 eV, by which a shifted 2×2 mesh changes r²SCAN's on the same structures. Its own record lists a doubt.", "r²SCAN": 3.9, "r²SCAN+rVV10": 3.95, "PBEsol": 3.41, "RPBE": 2.97}, {"member": "50 eV", "note": "One k-point couples the damage to its periodic images, so each method's value includes +1.23 eV, by which a shifted 2×2 mesh changes r²SCAN's on the same structures. Its own record lists a doubt.", "r²SCAN": 15.17, "r²SCAN+rVV10": 15.46, "PBEsol": 12.62, "RPBE": 11.46}], "agreement": {"margin": 0.3, "all methods": {"on_each_member's_sign": {"agree": 2, "disagree": 0}, "on_each_pair's_order": {"agree": 1, "disagree": 0}}, "r²SCAN+rVV10 against r²SCAN": {"on_each_member's_sign": {"agree": 2, "disagree": 0}, "on_each_pair's_order": {"agree": 1, "disagree": 0}, "mean_difference": 0.17, "mean_absolute_difference_as_percent_of_the_mean_size": 1.8, "mean_absolute_difference_in_changes_between_members_as_percent_of_their_mean_size": 2.1}, "PBEsol against r²SCAN": {"on_each_member's_sign": {"agree": 2, "disagree": 0}, "on_each_pair's_order": {"agree": 1, "disagree": 0}, "mean_difference": -1.52, "mean_absolute_difference_as_percent_of_the_mean_size": 15.9, "mean_absolute_difference_in_changes_between_members_as_percent_of_their_mean_size": 18.3}, "RPBE against r²SCAN": {"on_each_member's_sign": {"agree": 2, "disagree": 0}, "on_each_pair's_order": {"agree": 1, "disagree": 0}, "mean_difference": -2.32, "mean_absolute_difference_as_percent_of_the_mean_size": 24.3, "mean_absolute_difference_in_changes_between_members_as_percent_of_their_mean_size": 24.7}}}]}